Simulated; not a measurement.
{"molecule": "RuH2F2", "what": "The cross section and rate for the ionisation of difluorodihydridoruthenium by electrons, with its polarisability, in the gas", "formula": "H2F2Ru", "about": "Each species is calculated as one molecule in vacuum, in its lowest form found. Molecules are chosen to fill series, and some have never been made.", "series": ["The ions of MH2F2, in the gas", "The ions of RuHₙF2, in the gas", "The ions of RuH₄₋ₙFₙ, in the gas", "The ions of RuH2Fₙ, in the gas"], "method": {"structure": "The lowest form found of the neutral, a triplet, from starts that the learned potential OrbMol-v2 proposed. It was relaxed in ωB97X-D3(BJ), in PySCF.", "cross_section": "The binary-encounter-Bethe (BEB) model of Kim and Rudd (Phys. Rev. A 50, 3954), a formula with no fitted constant, on the binding and kinetic energies of Hartree–Fock orbitals from PySCF 2.15.1. Those are in def2-TZVP. The level with the largest share (97%) of the orbital that ωB97X-D3(BJ)'s ion lacks is moved to ωB97M-V's vertical ionisation energy, as is any that lies above that, and the others keep Hartree–Fock's energies, which are often too deep. The rates depend strongly on those levels, so they're rougher than the peak. It's the total over all the ions that a collision gives, but leaves out excitation followed by autoionisation. Orbitals of like energies are listed together. Atoms beyond Ne have that basis uncontracted, and SBKJC core potentials, after Huo and Kim (Chem. Phys. Lett. 319, 576). Ionisation from those cores is left out.", "on_G₀W₀'s_levels": "The same sum, on ωB97X-D3(BJ)'s orbitals in that basis, with their binding energies from PySCF's G₀W₀ (density-fitted, by analytic continuation), and with no level moved. Each estimates a band of the photoelectron spectrum, without spin–orbit coupling, though beyond about 20 eV a real band often breaks up into satellites. Levels that DFT puts deeper than 40 eV only keep DFT's energies, and are marked so. A level's make-up is Löwdin's, in the free atoms' orbitals. Each spin has levels of its own, which only roughly stand for the ion's multiplets.", "dipole_and_polarisability": "ωB97M-V without its VV10 term, in PySCF, with all electrons in x2c-TZVPPall and diffuse functions. The polarisability is the electronic part alone, from the dipole in small static fields."}, "checks_against_measurements": ["On 1 measured peak cross section of a transition metal's compound, BEB on Hartree–Fock's levels is off by 0.30 Å² (2.0%), but that is too few to judge. BEB on G₀W₀'s levels is off by 9.7%.", "The rates, and the cross sections away from the peak, aren't checked.", "On 23 measured first photoelectron bands of transition metals' compounds (mostly closed shells), G₀W₀ is off by a mean of 0.25 eV (2.6%) and at most 0.7 eV, which passes the limit of 5% that was set beforehand. Their deeper levels aren't checked.", "On 16 measured polarisabilities (of hydrides, halides, three metallocenes and OsO4), ωB97M-V is off by a mean of 0.31 Å³ (3.6%), which passes the limit of 6% that was set beforehand, as do its trends. It had no case like this one, so this counts as unchecked."], "vertical_ionisation_energy_eV": {"ωB97M-V": 10.94, "PBE0-D3(BJ)": 10.77, "r²SCAN-D4": 10.53, "B2GP-PLYP-D3(BJ)": 10.85, "CCSD(T)": 10.88}, "Hartree–Fock_orbitals_[binding_eV,kinetic_eV,electrons]": [[13.3, 66.4, 1, "moved to the ionisation energy"], [13.4, 34.4, 1], [14.3, 91.8, 2], [14.9, 29.8, 1], [15.0, 37.5, 1], [15.3, 69.5, 1], [16.3, 81.0, 4], [16.4, 54.5, 1], [16.8, 77.7, 2], [17.3, 82.6, 2], [18.8, 78.7, 1], [19.4, 74.2, 3], [41.3, 106.7, 3], [42.0, 105.1, 1], [60.8, 60.3, 3], [65.8, 60.1, 2], [67.2, 60.5, 1], [88.8, 37.6, 1], [93.3, 37.4, 1], [714.4, 1013.4, 4]], "BEB_cross_section_Å²": {"12 eV": 0.0348, "15 eV": 0.207, "20 eV": 1.33, "30 eV": 3.6, "50 eV": 5.77, "70 eV": 6.58, "100 eV": 6.9, "200 eV": 6.16, "500 eV": 4.0, "1000 eV": 2.53}, "its_peak": {"eV": 104, "Å²": 6.9}, "BEB_rate_coefficient_for_Maxwellian_electrons_m³_per_s": {"kT = 2 eV": {"value": 4.1e-17, "with_the_methods'_highest_and_lowest_ionisation_energies": [4.1e-17, 4.7e-17]}, "kT = 3 eV": {"value": 5.1e-16, "with_the_methods'_highest_and_lowest_ionisation_energies": [5.1e-16, 5.5e-16]}, "kT = 5 eV": {"value": 4.8e-15, "with_the_methods'_highest_and_lowest_ionisation_energies": [4.8e-15, 5e-15]}, "kT = 10 eV": {"value": 3.4e-14, "with_the_methods'_highest_and_lowest_ionisation_energies": [3.4e-14, 3.4e-14]}}, "on_G₀W₀'s_levels": {"G₀W₀_levels_[binding_eV,kinetic_eV,electrons,make-up]": [[10.8, 66.1, 1, "94% Ru 4d"], [11.2, 90.2, 2, "60% Ru 4d, 38% F 2p"], [11.8, 65.5, 1, "89% Ru 4d"], [13.4, 34.0, 2, "54% H 1s, 20% Ru 4d"], [14.0, 53.3, 1, "35% Ru 4d, 32% F 2p"], [14.1, 73.4, 2, "78% F 2p"], [14.5, 48.1, 1, "67% Ru 4d, 31% H 1s"], [14.6, 88.0, 2, "98% F 2p"], [15.0, 78.5, 3, "87% F 2p"], [15.0, 83.9, 1, "98% F 2p"], [16.2, 73.1, 2, "62% F 2p, 38% Ru 4d"], [16.7, 79.3, 1, "71% F 2p, 23% Ru 4d"], [17.1, 79.3, 1, "69% F 2p, 25% Ru 4d"], [35.5, 108.5, 3, "95% F 2s"], [36.2, 106.3, 1, "89% F 2s"], [54.7, 60.4, 3, "98% Ru 4p", "DFT's"], [56.2, 60.4, 2, "99% Ru 4p", "DFT's"], [57.4, 60.3, 1, "98% Ru 4p", "DFT's"], [78.3, 37.5, 1, "97% Ru 4s", "DFT's"], [80.0, 37.6, 1, "97% Ru 4s", "DFT's"], [673.4, 1012.9, 4, "100% F 1s", "DFT's"]], "BEB_cross_section_Å²": {"12 eV": 0.0849, "15 eV": 0.607, "20 eV": 2.39, "30 eV": 5.02, "50 eV": 7.4, "70 eV": 8.25, "100 eV": 8.5, "200 eV": 7.42, "500 eV": 4.73, "1000 eV": 2.97}, "its_peak": {"eV": 96, "Å²": 8.51}, "BEB_rate_coefficient_for_Maxwellian_electrons_m³_per_s": {"kT = 2 eV": 9.4e-17, "kT = 3 eV": 1e-15, "kT = 5 eV": 8.1e-15, "kT = 10 eV": 4.9e-14}, "agreement": "Its first level, at 10.81 eV, is 1% below ωB97M-V's vertical ionisation energy without its spin–orbit shift. Its peak is 23% above that on Hartree–Fock's levels, and its rate at kT = 3 eV is 97% above theirs."}, "in_ωB97M-V": {"dipole_moment_D": 0.55, "mean_polarisability_Å³": 5.61}, "atoms_in_ωB97X-D3(BJ)_Å": "Ru 0.000 0.000 0.000; H -0.656 -0.942 -1.023; H -1.451 0.473 0.185; F -0.015 -1.201 1.396; F 0.464 1.300 -1.219", "run_times": ["ωB97X-D3(BJ) relaxations of a neutral species, with its vibrations, and its single points in four functionals and with spin–orbit coupling, and its ions at that structure, its Hartree–Fock orbitals and its dipole in small fields, in PySCF (5 atoms): 620 s on 4 vCPUs (Intel Xeon).", "ωB97X-D3(BJ) single points of a neutral and its cation, with the neutral's Hartree–Fock orbitals and G0W0 levels, in PySCF (5 atoms): 37 s on 4 vCPUs (Intel Xeon)."]}